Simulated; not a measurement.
{"formula": "Y3CrAl3Sn2", "space_group": "P-62m", "property": "orbital make-up of the electronic states", "method": {"name": "r²SCAN, with Löwdin's projections of the states", "program": "our DFT code", "known_error": "In our tests on 61 crystals, our DFT code and VASP agreed within 0.05 eV on a centre and 1 point on a share nine times in ten, but another choice of orbitals often changes a share by 10 to 60% of itself, and typically moves a centre by 0.1 eV, or by 0.3 for an early metal's d and 0.7 for a metal's p."}, "notes": ["Our DFT code projects the states on free atoms' orbitals, made orthogonal by Löwdin's method, and our own script averages over energy, so counts and shares are approximate.", "A shell's centre is the mean energy of the middle 80% of its filled states, over all its element's atoms, and its marks are the means around their 10% and 90% points. Its count includes its share of the bonds, so a formally empty shell has one too.", "Energies are from the Fermi level, and states are counted down to −17 eV. A shell may have gaps between its marks, so its centre is a mean and needn't be a level. Weight in a distant band can pull a mark far out, and the centre too.", "Densities of states are of both spins, and are converged to about 5%, except beside narrow peaks and in dips. Those at the Fermi level are averaged over about 0.1 eV, so beside a steep edge they take in its tail.", "The rest of the states lies in shells that aren't named, such as most elements' outer s, or in no orbital, as between the atoms. Most metals' empty p shells aren't projected on, so their neighbours' counts and shares take in part of that weight.", "The d shell of Y is wide enough to take in part of the neighbours' states, so its weight in the filled states and at the Fermi level can be too high.", "These states are calculated without spin–orbit coupling, which would split Sn 5p.", "The remaining notes are on the crystal's structure and ground state.", "r²SCAN puts the magnetic metals Cr, Fe and Co too low in energy beside many of their compounds, so one that has been made can seem unstable, most of all where that element is among its competing phases.", "r²SCAN can give a metal moments that are too large, or that the real one lacks, and can choose the wrong order."], "values": {"filled_shells": {"Y 4d": {"electrons_per_atom": 2.2, "centre_eV": -2.21, "lower_mark_eV": -6.2, "upper_mark_eV": -0.5}, "Cr 3d": {"electrons_per_atom": 5.0, "centre_eV": -1.99, "lower_mark_eV": -3.3, "upper_mark_eV": -0.8}, "Al 3p": {"electrons_per_atom": 2.3, "centre_eV": -3.03, "lower_mark_eV": -7.2, "upper_mark_eV": -0.9}, "Sn 5s": {"electrons_per_atom": 1.2, "centre_eV": -7.97, "lower_mark_eV": -9.2, "upper_mark_eV": -4.1}, "Sn 5p": {"electrons_per_atom": 3.0, "centre_eV": -2.71, "lower_mark_eV": -5.5, "upper_mark_eV": -0.9}}, "states_at_the_fermi_level_per_eV_per_atom": 0.24, "mean_states_per_eV_per_atom_in_ranges_from_the_fermi_level": {"−1.5 to 0 eV": 0.53, "−0.3 to 0 eV": 0.3, "0 to 0.3 eV": 0.28, "0 to 1.5 eV": 0.5}, "shares_at_the_fermi_level_percent": {"Y 4d": 50, "Al 3p": 15, "Cr 3d": 14, "Sn 5p": 11, "Sn 5s": 1, "the rest": 8}, "states_at_the_fermi_level_per_eV_per_atom_of_its_element": {"Y 4d": 0.36, "Cr 3d": 0.3, "Al 3p": 0.11, "Sn 5s": 0.008, "Sn 5p": 0.12}}, "structure": {"cell": {"a": 7.252, "c": 4.399}, "sites": [["Y", "3f", 0.4002, 0, 0], ["Cr", "1a", 0, 0, 0], ["Al", "3g", 0.7744, 0, 0.5], ["Sn", "2d", "1/3", "2/3", 0.5]], "relaxed_in": "r²SCAN", "starting_structure": "a calculated one from the Alexandria database"}, "ground_state": {"method": "r²SCAN", "program": "our DFT code", "energy_above_hull_meV_per_atom": 55, "magnetic_order": "antiferromagnetic"}, "notes_on_the_results": {"notes": ["Within 1.5 eV of the Fermi level the density of states, per eV and atom and averaged over about 0.1 eV, is highest (1.01) at +1.35 eV. Within 1.5 eV of the Fermi level it is lowest (0.24) at the Fermi level."]}, "run_times": {"this_property": ["Our DFT code, r²SCAN single point with density of states (18 atoms, 144 k-points, 968-point k-mesh for the density of states, spin-polarised): 61 s on 16 vCPUs (AMD EPYC)."]}}